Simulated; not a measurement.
{"material": "Nb₃In on CdZnTe₂(110)", "family": "metallic compounds on III–V and II–VI semiconductors", "design": {"semiconductor": "CdZnTe2", "face": "(110)", "contact": "Nb3In"}, "name": "Nb₃In on CdZnTe₂(110)", "semiconductor": "CdZnTe2", "semiconductor_face": "(110)", "contact": "Nb3In", "contact_structure": "relaxed from COD 1538629", "contact_space_group": "Pm-3n", "spin": "none, so any magnetic order is left out", "terminating_element": null, "segregated_element": null, "method": "Periodic cells of alternating semiconductor and contact, each with two interfaces and its own orientation of the contact, which takes the strain. The learned potential PET-MAD chose each cell's endings and arrangement. Our DFT code then relaxed all but the semiconductor's middle in r²SCAN (PAW, 480 eV). A barrier joins r²SCAN's Fermi level to the bulk's HSE06 band edges through the electrostatic potential in that middle, with spin–orbit coupling in the valence edge. It and the interface energy are means of the cell's two interfaces. The interface energy is against the bulk semiconductor and the strained contact, whose strain energy is the learned potential's, at the chemical potentials given, which are in the middle of any range that is left free, and against the pure element for any added atoms. That with no reservoir has each cell at the potentials that favour it least, of those that the two crystals allow with the difference between the two mixed elements held as given. A relaxation has settled once its forces are under 0.12 eV/Å and the next step promises under 0.03 eV, or once they are under 0.35 eV/Å and two steps have gained under 0.03 eV.", "check_against_measurements": {"summary": "This method failed its comparison with measurements on such contacts. Against 47 published barriers of cleanly laid contacts on III–V crystals, nearly all pure metals and two on an antimony-covered face, it was 0.30 eV off (root mean square), and 0.19 eV too low on average. The difference between two contacts on one crystal was 0.22 eV off, which is worse than the 0.17 eV of predicting none, though the difference between two semiconductors under one metal did beat that. These compounds, the ordered alloys and interface energies are unchecked. So these values are this method's, and aren't known to be a real contact's.", "properties": {}}, "notes": ["every interface is clean and at 0 K; the search lets the outer 3 to 4 Å of each crystal mix, which for a reactive metal can take up most or all of the contact, as that may be only 11 Å thick", "the search is short and can miss the lowest arrangement, and the barriers have no image lowering or band bending", "the k-mesh is shifted to leave out the zone's centre, so states at a band's very edge aren't sampled; a negative barrier means that the Fermi level lies in the band, and its size is rough", "VASP supplied the band edges' small steps from the k-mesh to the true extrema, and the spin–orbit shift", "the two mixed elements' chemical potentials differ as the energies of formation of CdTe and ZnTe do, or as nearly as the contact allows", "CdZnTe₂ is an ordered crystal, which stands for the alloy with equal parts", "a parent compound's calculated gap is 0.2 to 0.4 eV too narrow, so this crystal's is probably narrower than the real alloy's", "the comparison with measurements above has no II–VI crystal; in a separate one, electron barriers on ZnS, ZnTe and CdTe were nearly 0.4 eV too low"], "caution": "Some of these results are doubtful; see the notes after them.", "electron_barrier_eV": 0.58, "hole_barrier_eV": 0.9, "hse06_band_gap_eV": 1.48, "interface_energy_J_per_m2": 0.78, "interface_energy_with_no_reservoir_J_per_m2": 1.04, "values_are": "means over the cells", "cells_without_a_result": 0, "barrier_standard_error_eV": 0.1, "barrier_standard_error_is": "from the 0.14 eV by which such a contact's cells usually scatter", "chemical_potentials_against_the_elements_eV": {"Cd": -0.56, "Zn": -0.56, "Te": -0.56, "Nb": -0.03, "In": -0.1}, "cells": [{"contact_face": "(110)", "contact_strains_percent": [4.0, 3.1], "area_angstrom2": 85.5, "formula": "Cd18In17Nb40Te40Zn17", "electron_barrier_eV": 0.63, "hole_barrier_eV": 0.85, "interface_energy_J_per_m2": 0.7, "rough_electron_barriers_at_the_semiconductors_upper_and_lower_faces_from_the_field_in_its_middle_eV": [0.68, 0.57], "k_mesh": [4, 2, 1], "largest_force_eV_per_angstrom": 0.069, "relaxation_settled": true, "thickest_mixed_layer_angstrom": 1.1, "contact_atoms": 57, "contact_atoms_over_3.6_angstrom_from_the_semiconductors": 32, "structure_from_the_learned_potential": {"lattice_angstrom": [[4.468, 6.376, 0.0], [-8.936, 6.376, 0.0], [-2.595, -1.139, 41.645]], "species": ["Nb", "Nb", "Nb", "Nb", "Nb", "Nb", "Nb", "Nb", "Nb", "Nb", "Nb", "Nb", "In", "In", "Te", "In", "Zn", "Zn", "Te", "In", "Te", "Te", "Te", "Te", "Cd", "Cd", "Cd", "Zn", "Te", "Zn", "Te", "Zn", "Te", "Te", "Cd", "Te", "Cd", "Te", "Cd", "Zn", "Te", "Zn", "Te", "Zn", "Te", "Te", "Cd", "Te", "Cd", "Te", "Cd", "Zn", "Te", "Zn", "Te", "Zn", "Te", "Te", "Cd", "Te", "Cd", "Te", "Cd", "Zn", "Te", "Zn", "Te", "Zn", "Te", "Te", "Cd", "Te", "Cd", "Te", "Cd", "Zn", "Te", "Zn", "Te", "Te", "Zn", "Cd", "Cd", "Te", "Cd", "Te", "Te", "Te", "Te", "In", "Te", "Te", "Nb", "Nb", "Nb", "Nb", "In", "In", "In", "In", "Nb", "Nb", "Nb", "Nb", "Nb", "Nb", "Nb", "Nb", "Nb", "Nb", "Nb", "Nb", "In", "In", "In", "In", "Nb", "Nb", "Nb", "Nb", "Nb", "Nb", "Nb", "Nb", "Nb", "Nb", "Nb", "Nb", "In", "In", "In", "In"], "cartesian_positions_angstrom": [[3.441, 5.539, -16.368], [-6.69, 5.406, -16.358], [-1.027, 8.694, -16.346], [-2.215, 2.207, -16.315], [-6.13, 8.594, -15.377], [-1.645, 5.609, -15.312], [0.559, 3.851, -15.262], [-3.896, 7.085, -15.209], [-4.692, 4.077, -14.528], [1.171, 7.072, -14.461], [-3.236, 10.065, -14.457], [-0.141, 0.915, -14.441], [2.952, 4.725, -13.729], [-1.976, 3.316, -13.653], [-1.336, 7.99, -13.54], [-6.536, 6.134, -13.55], [0.045, 5.138, -12.805], [-3.542, 5.7, -12.74], [-4.601, 8.394, -12.647], [1.282, 2.444, -12.534], [2.606, 7.393, -11.999], [-4.36, 4.965, -10.179], [-0.086, 5.047, -10.076], [-4.558, 11.325, -10.026], [2.152, 3.194, -9.978], [-2.166, 3.185, -9.943], [-2.26, 9.913, -9.701], [-4.466, 6.369, -7.838], [-2.236, 7.849, -7.839], [-8.938, 6.313, -7.812], [-6.714, 7.801, -7.813], [-0.004, 6.426, -7.782], [2.244, 7.814, -7.778], [-4.468, 4.912, -5.585], [-2.234, 9.564, -5.585], [-4.468, 11.288, -5.585], [2.234, 3.188, -5.585], [0.0, 4.912, -5.585], [-2.234, 3.188, -5.585], [-4.468, 6.376, -3.351], [-2.234, 7.841, -3.351], [-8.936, 6.376, -3.351], [-6.702, 7.841, -3.351], [0.0, 6.376, -3.351], [2.234, 7.841, -3.351], [-4.468, 4.912, -1.117], [-2.234, 9.564, -1.117], [-4.468, 11.288, -1.117], [2.234, 3.188, -1.117], [0.0, 4.912, -1.117], [-2.234, 3.188, -1.117], [-4.468, 6.376, 1.117], [-2.234, 7.841, 1.117], [-8.936, 6.376, 1.117], [-6.702, 7.841, 1.117], [0.0, 6.376, 1.117], [2.234, 7.841, 1.117], [-4.468, 4.912, 3.351], [-2.234, 9.564, 3.351], [-4.468, 11.288, 3.351], [2.234, 3.188, 3.351], [0.0, 4.912, 3.351], [-2.234, 3.188, 3.351], [-4.468, 6.376, 5.585], [-2.234, 7.841, 5.585], [-8.936, 6.376, 5.585], [-6.702, 7.841, 5.585], [0.0, 6.376, 5.585], [2.234, 7.841, 5.585], [-4.475, 4.951, 7.899], [-2.192, 9.528, 7.837], [-4.455, 11.238, 7.724], [2.228, 3.193, 7.789], [0.008, 4.937, 7.856], [-2.252, 3.24, 7.766], [-0.068, 0.011, 9.857], [-6.701, 7.742, 9.954], [0.066, 6.416, 10.098], [2.226, 7.932, 10.02], [-2.202, 7.828, 10.138], [-4.436, 6.333, 10.244], [-2.213, 10.049, 11.826], [2.227, 3.292, 11.912], [-4.571, 11.436, 12.057], [-2.316, 3.326, 12.22], [-0.001, 4.955, 12.375], [-4.457, 5.102, 12.649], [2.145, 7.888, 14.459], [-7.279, 7.671, 14.47], [1.161, 4.746, 15.157], [-4.805, 10.38, 15.262], [-2.132, 7.36, 15.613], [-0.329, 2.408, 16.34], [-4.728, 5.73, 16.382], [-7.966, 6.018, 16.512], [-3.732, 2.861, 16.492], [-1.845, 4.914, 17.194], [-6.323, 8.366, 17.302], [-2.028, 9.973, 17.305], [2.399, 6.615, 17.345], [0.813, 4.251, 18.112], [-0.405, 7.523, 18.086], [-3.628, 7.35, 18.115], [-4.776, 10.716, 18.192], [0.248, 1.151, 18.976], [-4.172, 4.375, 18.998], [-2.014, 2.654, 19.013], [-6.439, 5.965, 19.056], [-5.86, 9.157, 20.06], [-1.411, 5.949, 19.961], [-2.61, 9.076, 20.026], [1.874, 5.875, 20.087], [-4.213, 11.54, 20.902], [0.219, 8.33, 20.851], [-4.219, 6.711, 20.889], [0.22, 3.511, 20.866], [-7.035, 7.493, 21.703], [-2.589, 4.294, 21.695], [-5.873, 4.37, 21.706], [-1.437, 1.191, 21.706], [-4.219, 9.108, 22.658], [0.233, 5.926, 22.651], [-1.995, 7.519, 22.677], [2.465, 4.332, 22.684], [-8.118, 5.984, 23.677], [-3.639, 2.795, 23.648], [-4.794, 5.878, 23.652], [-0.364, 2.682, 23.663], [-6.477, 8.287, 24.47], [-1.988, 5.087, 24.474], [-1.96, 9.948, 24.465], [2.468, 6.743, 24.464]]}, "structure_relaxed_in_r2scan": {"lattice_angstrom": [[4.468, 6.376, 0.0], [-8.936, 6.376, 0.0], [-2.699, -1.047, 41.691]], "species": ["Nb", "Nb", "Nb", "Nb", "Nb", "Nb", "Nb", "Nb", "Nb", "Nb", "Nb", "Nb", "In", "In", "Te", "In", "Zn", "Zn", "Te", "In", "Te", "Te", "Te", "Te", "Cd", "Cd", "Cd", "Zn", "Te", "Zn", "Te", "Zn", "Te", "Te", "Cd", "Te", "Cd", "Te", "Cd", "Zn", "Te", "Zn", "Te", "Zn", "Te", "Te", "Cd", "Te", "Cd", "Te", "Cd", "Zn", "Te", "Zn", "Te", "Zn", "Te", "Te", "Cd", "Te", "Cd", "Te", "Cd", "Zn", "Te", "Zn", "Te", "Zn", "Te", "Te", "Cd", "Te", "Cd", "Te", "Cd", "Zn", "Te", "Zn", "Te", "Te", "Zn", "Cd", "Cd", "Te", "Cd", "Te", "Te", "Te", "Te", "In", "Te", "Te", "Nb", "Nb", "Nb", "Nb", "In", "In", "In", "In", "Nb", "Nb", "Nb", "Nb", "Nb", "Nb", "Nb", "Nb", "Nb", "Nb", "Nb", "Nb", "In", "In", "In", "In", "Nb", "Nb", "Nb", "Nb", "Nb", "Nb", "Nb", "Nb", "Nb", "Nb", "Nb", "Nb", "In", "In", "In", "In"], "cartesian_positions_angstrom": [[3.408, 5.517, -16.315], [-6.664, 5.358, -16.367], [-1.011, 8.662, -16.393], [-2.221, 2.205, -16.324], [-6.107, 8.594, -15.414], [-1.627, 5.584, -15.398], [0.602, 3.879, -15.254], [-3.871, 7.044, -15.27], [-4.703, 4.102, -14.602], [1.233, 7.011, -14.511], [-3.165, 10.03, -14.467], [-0.21, 0.894, -14.463], [3.03, 4.653, -13.687], [-1.999, 3.352, -13.661], [-1.307, 7.95, -13.578], [-6.579, 6.135, -13.566], [0.099, 5.124, -12.802], [-3.682, 5.669, -12.713], [-4.575, 8.363, -12.707], [1.269, 2.379, -12.508], [2.59, 7.408, -12.014], [-4.364, 4.945, -10.136], [-0.099, 5.087, -10.076], [-4.556, 11.343, -10.036], [2.128, 3.229, -10.013], [-2.151, 3.2, -9.939], [-2.273, 9.915, -9.708], [-4.482, 6.384, -7.837], [-2.246, 7.857, -7.837], [-8.922, 6.31, -7.821], [-6.717, 7.83, -7.823], [-0.005, 6.44, -7.777], [2.255, 7.817, -7.78], [-4.468, 4.912, -5.585], [-2.234, 9.564, -5.585], [-4.468, 11.288, -5.585], [2.234, 3.188, -5.585], [0.0, 4.912, -5.585], [-2.234, 3.188, -5.585], [-4.468, 6.376, -3.351], [-2.234, 7.841, -3.351], [-8.936, 6.376, -3.351], [-6.702, 7.841, -3.351], [0.0, 6.376, -3.351], [2.234, 7.841, -3.351], [-4.468, 4.912, -1.117], [-2.234, 9.564, -1.117], [-4.468, 11.288, -1.117], [2.234, 3.188, -1.117], [0.0, 4.912, -1.117], [-2.234, 3.188, -1.117], [-4.468, 6.376, 1.117], [-2.234, 7.841, 1.117], [-8.936, 6.376, 1.117], [-6.702, 7.841, 1.117], [0.0, 6.376, 1.117], [2.234, 7.841, 1.117], [-4.468, 4.912, 3.351], [-2.234, 9.564, 3.351], [-4.468, 11.288, 3.351], [2.234, 3.188, 3.351], [0.0, 4.912, 3.351], [-2.234, 3.188, 3.351], [-4.468, 6.376, 5.585], [-2.234, 7.841, 5.585], [-8.936, 6.376, 5.585], [-6.702, 7.841, 5.585], [0.0, 6.376, 5.585], [2.234, 7.841, 5.585], [-4.482, 4.935, 7.876], [-2.2, 9.508, 7.862], [-4.46, 11.223, 7.713], [2.222, 3.175, 7.813], [0.004, 4.918, 7.829], [-2.258, 3.224, 7.789], [-0.08, -0.023, 9.86], [-6.715, 7.716, 9.957], [0.05, 6.355, 10.091], [2.215, 7.889, 10.022], [-2.221, 7.786, 10.132], [-4.456, 6.287, 10.239], [-2.232, 9.994, 11.833], [2.178, 3.256, 11.932], [-4.589, 11.377, 12.055], [-2.276, 3.296, 12.207], [-0.006, 4.951, 12.368], [-4.459, 5.02, 12.61], [2.227, 7.838, 14.508], [-7.145, 7.677, 14.414], [1.3, 4.683, 15.232], [-4.634, 10.342, 15.281], [-2.168, 7.265, 15.648], [-0.174, 2.324, 16.434], [-4.613, 5.663, 16.446], [-7.804, 6.028, 16.454], [-3.619, 2.82, 16.517], [-1.745, 4.889, 17.219], [-6.194, 8.375, 17.287], [-1.95, 9.965, 17.288], [2.425, 6.597, 17.375], [0.876, 4.171, 18.184], [-0.399, 7.535, 18.114], [-3.552, 7.383, 18.203], [-4.689, 10.761, 18.182], [0.272, 1.213, 18.938], [-4.166, 4.482, 19.037], [-2.071, 2.615, 19.025], [-6.396, 5.961, 19.103], [-5.884, 9.225, 20.069], [-1.44, 5.984, 20.005], [-2.603, 9.139, 20.0], [1.844, 5.922, 20.112], [-4.221, 11.584, 20.909], [0.18, 8.351, 20.871], [-4.241, 6.79, 20.928], [0.167, 3.537, 20.896], [-7.086, 7.556, 21.752], [-2.655, 4.352, 21.751], [-5.859, 4.393, 21.732], [-1.483, 1.198, 21.759], [-4.328, 9.15, 22.707], [0.157, 5.924, 22.695], [-2.033, 7.596, 22.703], [2.442, 4.431, 22.656], [-8.188, 6.064, 23.68], [-3.711, 2.832, 23.63], [-4.929, 6.005, 23.649], [-0.46, 2.761, 23.643], [-6.585, 8.399, 24.511], [-2.096, 5.165, 24.478], [-2.041, 10.021, 24.458], [2.38, 6.797, 24.516]]}}, {"contact_face": "(110)", "contact_strains_percent": [-1.9, -2.8], "area_angstrom2": 114.0, "formula": "Cd24In26Nb66Te57Zn28", "electron_barrier_eV": 0.53, "hole_barrier_eV": 0.95, "interface_energy_J_per_m2": 0.85, "rough_electron_barriers_at_the_semiconductors_upper_and_lower_faces_from_the_field_in_its_middle_eV": [0.37, 0.69], "k_mesh": [4, 2, 1], "largest_force_eV_per_angstrom": 0.086, "relaxation_settled": true, "thickest_mixed_layer_angstrom": 1.8, "contact_atoms": 92, "contact_atoms_over_3.6_angstrom_from_the_semiconductors": 57, "structure_from_the_learned_potential": {"lattice_angstrom": [[8.936, 0.0, 0.0], [0.0, 12.753, 0.0], [4.236, 3.238, 45.991]], "species": ["Nb", "Nb", "Nb", "Nb", "Nb", "Nb", "Nb", "Nb", "Nb", "Nb", "Nb", "Nb", "Nb", "Nb", "Nb", "Nb", "Nb", "Nb", "Te", "Te", "In", "In", "In", "In", "In", "Te", "Te", "In", "In", "Zn", "Te", "Te", "Zn", "Zn", "Te", "Te", "Zn", "Te", "Cd", "Cd", "Te", "Te", "Cd", "Te", "Cd", "Zn", "Te", "Zn", "Te", "Zn", "Te", "Zn", "Te", "Te", "Cd", "Te", "Cd", "Te", "Cd", "Te", "Cd", "Zn", "Te", "Zn", "Te", "Zn", "Te", "Zn", "Te", "Te", "Cd", "Te", "Cd", "Te", "Cd", "Te", "Cd", "Zn", "Te", "Zn", "Te", "Zn", "Te", "Zn", "Te", "Te", "Cd", "Te", "Cd", "Te", "Cd", "Te", "Cd", "Zn", "Te", "Zn", "Te", "Zn", "Te", "Zn", "Te", "Te", "Cd", "Te", "Cd", "Te", "Cd", "Te", "Cd", "Zn", "Te", "Zn", "Zn", "Te", "Te", "Zn", "Te", "Te", "Cd", "Cd", "Cd", "Cd", "Te", "Te", "Te", "In", "Te", "Te", "Te", "Te", "Zn", "Te", "Zn", "Zn", "Zn", "Nb", "Nb", "Nb", "Nb", "Nb", "Nb", "Nb", "Nb", "Nb", "Nb", "Nb", "Nb", "In", "In", "In", "In", "In", "In", "Nb", "Nb", "Nb", "Nb", "Nb", "Nb", "Nb", "Nb", "Nb", "Nb", "Nb", "Nb", "Nb", "Nb", "Nb", "Nb", "Nb", "Nb", "In", "In", "In", "In", "In", "In", "Nb", "Nb", "Nb", "Nb", "Nb", "Nb", "Nb", "Nb", "Nb", "Nb", "Nb", "Nb", "Nb", "Nb", "Nb", "Nb", "Nb", "Nb", "In", "In", "In", "In", "In", "In"], "cartesian_positions_angstrom": [[6.491, 7.416, -18.768], [3.436, 2.082, -18.72], [0.477, 6.385, -18.711], [3.506, 11.71, -18.714], [6.405, 10.6, -18.694], [0.52, 3.173, -18.645], [6.489, 2.625, -18.047], [0.454, 11.146, -18.003], [1.973, 9.037, -17.982], [7.933, 0.436, -17.947], [5.012, 4.824, -17.81], [3.501, 6.915, -17.75], [7.976, 8.844, -17.034], [7.879, 5.14, -16.969], [1.89, 1.038, -16.926], [5.309, 12.619, -16.88], [4.833, 9.583, -16.837], [2.005, 4.333, -16.742], [4.471, 2.488, -16.063], [2.511, 11.119, -16.044], [5.915, 7.03, -15.932], [1.171, 7.165, -15.916], [8.419, 2.404, -15.922], [8.311, 11.964, -15.168], [3.723, 5.561, -14.741], [5.399, 11.223, -14.352], [8.753, 4.98, -14.277], [7.483, 9.079, -14.268], [1.99, 2.867, -14.275], [8.729, 12.653, -12.557], [6.753, 1.735, -12.544], [2.148, 8.017, -12.492], [4.24, 6.328, -12.267], [4.762, 0.084, -12.185], [2.276, 1.221, -12.119], [6.64, 7.71, -11.987], [0.095, 6.528, -11.902], [-0.028, 11.354, -10.163], [6.697, 3.133, -10.129], [2.192, 9.594, -10.14], [4.466, 4.907, -10.038], [4.468, 11.31, -10.035], [2.283, 3.15, -9.977], [0.034, 4.834, -9.929], [6.719, 9.644, -9.896], [-0.028, -0.021, -7.843], [6.704, 7.81, -7.781], [0.034, 6.392, -7.767], [6.695, 1.476, -7.845], [4.479, 0.001, -7.792], [2.236, 7.887, -7.872], [4.442, 6.382, -7.8], [2.225, 1.421, -7.784], [0.0, 11.288, -5.585], [6.702, 9.564, -5.585], [0.0, 4.912, -5.585], [6.702, 3.188, -5.585], [4.468, 11.288, -5.585], [2.234, 9.564, -5.585], [4.468, 4.912, -5.585], [2.234, 3.188, -5.585], [0.0, 0.0, -3.351], [6.702, 7.841, -3.351], [0.0, 6.376, -3.351], [6.702, 1.464, -3.351], [4.468, 0.0, -3.351], [2.234, 7.841, -3.351], [4.468, 6.376, -3.351], [2.234, 1.464, -3.351], [0.0, 11.288, -1.117], [6.702, 9.564, -1.117], [0.0, 4.912, -1.117], [6.702, 3.188, -1.117], [4.468, 11.288, -1.117], [2.234, 9.564, -1.117], [4.468, 4.912, -1.117], [2.234, 3.188, -1.117], [0.0, 0.0, 1.117], [6.702, 7.841, 1.117], [0.0, 6.376, 1.117], [6.702, 1.464, 1.117], [4.468, 0.0, 1.117], [2.234, 7.841, 1.117], [4.468, 6.376, 1.117], [2.234, 1.464, 1.117], [0.0, 11.288, 3.351], [6.702, 9.564, 3.351], [0.0, 4.912, 3.351], [6.702, 3.188, 3.351], [4.468, 11.288, 3.351], [2.234, 9.564, 3.351], [4.468, 4.912, 3.351], [2.234, 3.188, 3.351], [0.0, 0.0, 5.585], [6.702, 7.841, 5.585], [0.0, 6.376, 5.585], [6.702, 1.464, 5.585], [4.468, 0.0, 5.585], [2.234, 7.841, 5.585], [4.468, 6.376, 5.585], [2.234, 1.464, 5.585], [0.02, 11.229, 7.774], [6.7, 9.536, 7.831], [0.035, 4.913, 7.791], [6.675, 3.272, 7.732], [4.463, 11.248, 7.826], [2.262, 9.503, 7.838], [4.441, 4.966, 7.858], [2.277, 3.159, 7.829], [0.031, 6.484, 9.922], [6.657, 1.401, 9.839], [8.892, -0.023, 9.934], [4.464, 12.69, 10.063], [2.239, 1.408, 10.054], [6.702, 7.835, 10.136], [4.487, 6.296, 10.174], [2.276, 7.878, 10.18], [0.076, 4.707, 11.918], [6.619, 3.136, 11.938], [2.124, 10.01, 12.006], [6.821, 9.717, 12.195], [2.47, 3.131, 12.265], [8.81, 11.635, 12.287], [4.585, 4.941, 12.449], [4.553, 11.378, 12.426], [7.991, 5.338, 14.439], [7.144, 1.884, 14.64], [2.513, 1.452, 14.731], [1.621, 9.955, 14.945], [2.276, 6.463, 15.099], [5.064, 11.729, 15.182], [7.125, 8.49, 15.339], [7.992, 11.951, 15.731], [1.474, 4.004, 15.833], [4.98, 3.622, 15.843], [4.558, 7.897, 16.627], [0.306, 1.635, 16.659], [1.822, 12.242, 16.696], [7.687, 3.779, 16.77], [6.206, 5.964, 16.811], [3.435, 10.098, 16.982], [0.188, 6.447, 17.23], [6.215, 1.086, 17.231], [0.181, 9.579, 17.3], [6.239, 10.594, 17.321], [3.258, 2.22, 17.405], [3.313, 5.302, 17.45], [8.409, 12.22, 18.472], [2.379, 7.948, 18.549], [4.082, 12.351, 18.532], [1.042, 3.816, 18.545], [6.969, 8.05, 18.59], [5.469, 3.715, 18.608], [7.699, 2.116, 19.371], [1.748, 10.666, 19.401], [1.752, 1.108, 19.388], [7.734, 5.403, 19.448], [4.707, 6.408, 19.501], [4.722, 9.606, 19.505], [7.72, 10.151, 20.4], [1.742, 5.877, 20.439], [4.738, 1.623, 20.442], [0.239, 8.007, 20.467], [3.237, 3.755, 20.431], [6.249, 12.251, 20.424], [0.239, 12.757, 21.29], [3.212, 8.518, 21.368], [6.21, 4.281, 21.378], [3.269, 11.737, 21.336], [6.236, 7.491, 21.383], [0.274, 3.256, 21.325], [5.487, 10.136, 22.357], [8.447, 5.88, 22.369], [2.465, 1.613, 22.317], [1.002, 10.143, 22.343], [3.992, 5.886, 22.371], [6.989, 1.638, 22.322], [7.732, 11.766, 23.37], [1.766, 7.502, 23.357], [4.741, 3.229, 23.336], [7.699, 8.524, 23.418], [1.735, 4.258, 23.349], [4.72, 12.785, 23.322], [4.775, 8.017, 24.311], [7.699, 3.75, 24.275], [1.722, 12.252, 24.266], [6.232, 5.906, 24.342], [0.251, 1.612, 24.297], [3.237, 10.12, 24.28], [6.222, 10.625, 25.25], [0.237, 6.403, 25.254], [3.216, 2.15, 25.169], [0.278, 9.614, 25.263], [3.24, 5.359, 25.206], [6.258, 1.106, 25.197], [2.526, 8.011, 26.179], [5.477, 3.761, 26.179], [8.466, 12.254, 26.234], [6.971, 8.01, 26.315], [0.983, 3.731, 26.177], [3.974, 12.255, 26.127]]}, "structure_relaxed_in_r2scan": {"lattice_angstrom": [[8.936, 0.0, 0.0], [0.0, 12.753, 0.0], [4.24, 3.259, 45.977]], "species": ["Nb", "Nb", "Nb", "Nb", "Nb", "Nb", "Nb", "Nb", "Nb", "Nb", "Nb", "Nb", "Nb", "Nb", "Nb", "Nb", "Nb", "Nb", "Te", "Te", "In", "In", "In", "In", "In", "Te", "Te", "In", "In", "Zn", "Te", "Te", "Zn", "Zn", "Te", "Te", "Zn", "Te", "Cd", "Cd", "Te", "Te", "Cd", "Te", "Cd", "Zn", "Te", "Zn", "Te", "Zn", "Te", "Zn", "Te", "Te", "Cd", "Te", "Cd", "Te", "Cd", "Te", "Cd", "Zn", "Te", "Zn", "Te", "Zn", "Te", "Zn", "Te", "Te", "Cd", "Te", "Cd", "Te", "Cd", "Te", "Cd", "Zn", "Te", "Zn", "Te", "Zn", "Te", "Zn", "Te", "Te", "Cd", "Te", "Cd", "Te", "Cd", "Te", "Cd", "Zn", "Te", "Zn", "Te", "Zn", "Te", "Zn", "Te", "Te", "Cd", "Te", "Cd", "Te", "Cd", "Te", "Cd", "Zn", "Te", "Zn", "Zn", "Te", "Te", "Zn", "Te", "Te", "Cd", "Cd", "Cd", "Cd", "Te", "Te", "Te", "In", "Te", "Te", "Te", "Te", "Zn", "Te", "Zn", "Zn", "Zn", "Nb", "Nb", "Nb", "Nb", "Nb", "Nb", "Nb", "Nb", "Nb", "Nb", "Nb", "Nb", "In", "In", "In", "In", "In", "In", "Nb", "Nb", "Nb", "Nb", "Nb", "Nb", "Nb", "Nb", "Nb", "Nb", "Nb", "Nb", "Nb", "Nb", "Nb", "Nb", "Nb", "Nb", "In", "In", "In", "In", "In", "In", "Nb", "Nb", "Nb", "Nb", "Nb", "Nb", "Nb", "Nb", "Nb", "Nb", "Nb", "Nb", "Nb", "Nb", "Nb", "Nb", "Nb", "Nb", "In", "In", "In", "In", "In", "In"], "cartesian_positions_angstrom": [[6.515, 7.384, -18.789], [3.448, 2.07, -18.767], [0.412, 6.404, -18.683], [3.504, 11.706, -18.776], [6.4, 10.609, -18.656], [0.462, 3.157, -18.612], [6.462, 2.6, -18.05], [0.5, 11.156, -18.016], [1.997, 9.077, -17.978], [7.932, 0.427, -18.001], [4.944, 4.794, -17.865], [3.444, 6.881, -17.746], [7.942, 8.875, -17.047], [7.87, 5.075, -16.961], [1.873, 1.07, -16.947], [5.222, 12.597, -16.886], [4.85, 9.606, -16.796], [2.013, 4.286, -16.756], [4.387, 2.471, -16.09], [2.564, 11.214, -16.073], [5.894, 6.971, -16.003], [1.135, 7.179, -15.884], [8.355, 2.308, -15.86], [8.352, 11.851, -15.193], [3.73, 5.571, -14.785], [5.413, 11.236, -14.332], [8.817, 5.015, -14.286], [7.422, 9.021, -14.308], [1.914, 2.821, -14.275], [8.749, 12.626, -12.636], [6.785, 1.749, -12.56], [2.155, 8.084, -12.479], [4.207, 6.343, -12.317], [4.798, 0.124, -12.167], [2.298, 1.209, -12.112], [6.648, 7.696, -11.992], [0.136, 6.572, -11.878], [-0.028, 11.374, -10.158], [6.697, 3.164, -10.161], [2.195, 9.63, -10.139], [4.461, 4.923, -10.062], [4.494, 11.313, -10.028], [2.305, 3.141, -9.995], [0.054, 4.835, -9.932], [6.746, 9.638, -9.922], [-0.032, -0.009, -7.857], [6.709, 7.816, -7.78], [0.041, 6.401, -7.783], [6.698, 1.501, -7.853], [4.49, 0.014, -7.803], [2.243, 7.899, -7.867], [4.442, 6.384, -7.825], [2.23, 1.425, -7.776], [0.0, 11.288, -5.585], [6.702, 9.564, -5.585], [0.0, 4.912, -5.585], [6.702, 3.188, -5.585], [4.468, 11.288, -5.585], [2.234, 9.564, -5.585], [4.468, 4.912, -5.585], [2.234, 3.188, -5.585], [0.0, 0.0, -3.351], [6.702, 7.841, -3.351], [0.0, 6.376, -3.351], [6.702, 1.464, -3.351], [4.468, 0.0, -3.351], [2.234, 7.841, -3.351], [4.468, 6.376, -3.351], [2.234, 1.464, -3.351], [0.0, 11.288, -1.117], [6.702, 9.564, -1.117], [0.0, 4.912, -1.117], [6.702, 3.188, -1.117], [4.468, 11.288, -1.117], [2.234, 9.564, -1.117], [4.468, 4.912, -1.117], [2.234, 3.188, -1.117], [0.0, 0.0, 1.117], [6.702, 7.841, 1.117], [0.0, 6.376, 1.117], [6.702, 1.464, 1.117], [4.468, 0.0, 1.117], [2.234, 7.841, 1.117], [4.468, 6.376, 1.117], [2.234, 1.464, 1.117], [0.0, 11.288, 3.351], [6.702, 9.564, 3.351], [0.0, 4.912, 3.351], [6.702, 3.188, 3.351], [4.468, 11.288, 3.351], [2.234, 9.564, 3.351], [4.468, 4.912, 3.351], [2.234, 3.188, 3.351], [0.0, 0.0, 5.585], [6.702, 7.841, 5.585], [0.0, 6.376, 5.585], [6.702, 1.464, 5.585], [4.468, 0.0, 5.585], [2.234, 7.841, 5.585], [4.468, 6.376, 5.585], [2.234, 1.464, 5.585], [0.021, 11.213, 7.763], [6.7, 9.515, 7.867], [0.041, 4.921, 7.802], [6.685, 3.276, 7.748], [4.468, 11.233, 7.815], [2.26, 9.486, 7.865], [4.444, 4.956, 7.843], [2.271, 3.153, 7.851], [0.021, 6.478, 9.962], [6.676, 1.395, 9.846], [8.898, -0.052, 9.938], [4.492, 12.67, 10.062], [2.255, 1.38, 10.056], [6.697, 7.826, 10.172], [4.485, 6.26, 10.177], [2.284, 7.868, 10.203], [0.08, 4.696, 11.962], [6.635, 3.122, 11.962], [2.199, 10.041, 12.003], [6.878, 9.652, 12.31], [2.455, 3.084, 12.29], [8.855, 11.605, 12.286], [4.571, 4.899, 12.43], [4.631, 11.379, 12.431], [7.961, 5.3, 14.47], [7.179, 1.778, 14.641], [2.527, 1.455, 14.766], [1.728, 9.813, 14.922], [2.309, 6.4, 15.12], [5.042, 11.824, 15.198], [7.179, 8.437, 15.351], [8.01, 11.988, 15.771], [1.447, 3.991, 15.851], [4.97, 3.629, 15.875], [4.539, 7.902, 16.559], [0.333, 1.632, 16.674], [1.795, 12.17, 16.667], [7.648, 3.735, 16.746], [6.188, 5.984, 16.786], [3.481, 10.124, 16.958], [0.13, 6.445, 17.199], [6.175, 1.062, 17.196], [0.165, 9.699, 17.218], [6.235, 10.634, 17.316], [3.28, 2.25, 17.436], [3.293, 5.272, 17.524], [8.415, 12.259, 18.505], [2.342, 7.99, 18.483], [4.043, 12.358, 18.56], [0.984, 3.825, 18.556], [6.944, 8.084, 18.565], [5.484, 3.729, 18.645], [7.692, 2.123, 19.419], [1.72, 10.676, 19.463], [1.761, 1.152, 19.412], [7.713, 5.446, 19.441], [4.666, 6.428, 19.472], [4.702, 9.619, 19.531], [7.693, 10.168, 20.395], [1.762, 5.93, 20.411], [4.752, 1.606, 20.473], [0.22, 8.028, 20.418], [3.223, 3.757, 20.403], [6.234, 12.26, 20.419], [0.279, 12.774, 21.314], [3.182, 8.525, 21.356], [6.248, 4.285, 21.401], [3.206, 11.74, 21.37], [6.21, 7.494, 21.367], [0.26, 3.28, 21.344], [5.466, 10.149, 22.367], [8.46, 5.92, 22.345], [2.476, 1.649, 22.328], [0.947, 10.122, 22.362], [3.996, 5.881, 22.349], [7.004, 1.632, 22.328], [7.706, 11.775, 23.392], [1.787, 7.495, 23.334], [4.765, 3.23, 23.31], [7.651, 8.508, 23.425], [1.729, 4.292, 23.311], [4.719, 12.809, 23.287], [4.746, 8.026, 24.302], [7.717, 3.759, 24.237], [1.702, 12.274, 24.244], [6.242, 5.942, 24.294], [0.267, 1.602, 24.284], [3.195, 10.137, 24.273], [6.21, 10.634, 25.245], [0.202, 6.444, 25.228], [3.254, 2.187, 25.166], [0.221, 9.61, 25.276], [3.229, 5.378, 25.187], [6.264, 1.103, 25.198], [2.504, 8.014, 26.169], [5.491, 3.801, 26.132], [8.49, 12.262, 26.251], [6.9, 8.009, 26.309], [0.988, 3.752, 26.132], [3.97, 12.282, 26.1]]}}], "notes_on_the_results": {"notes": ["in cells 1 and 2 the two interfaces together are rich in the semiconductor's anions, as the search could choose among a face's endings and add atoms; a real contact with fewer to draw on could have another barrier", "in 1 of its 2 cells the two crystals have mixed, so the interface isn't abrupt: the barrier there is that of the mixed layer found, and not of the contact's own crystal and face, and the interface energy includes the heat of that reaction, as far as this thin cell and short search let it go", "the search could add or remove atoms at the chemical potentials given, as if from a reservoir, and the interface energy includes what that gained; had the two crystals been their only source, with pure elements left over or the alloy's proportions shifted, the same cells would give 1.04 J/m², or less if those elements reacted in turn"]}, "run_times": ["structure search with the learned potential PET-MAD, 2 runs (132 to 201 atoms): 780 to 796 s each on 16 vCPUs (AMD EPYC, Intel Xeon).", "r²SCAN relaxation in our DFT code (132 atoms): 1,064 s on 16 vCPUs (Intel Xeon).", "r²SCAN single point in our DFT code (132 atoms): 1,334 s on 16 vCPUs (Intel Xeon).", "r²SCAN relaxation in our DFT code (201 atoms): 511 s on 60 vCPUs (AMD EPYC).", "r²SCAN single point in our DFT code (201 atoms): 237 s on 60 vCPUs (AMD EPYC)."]}